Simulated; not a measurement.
{"formula": "InAl3Sb4", "space_group": "P-43m", "property": "surface energy and band edges", "of": {"face": "(1 0 0)", "termination": "half a plane of InAl, with 2 Sb at 1.61 Å beneath it as cut"}, "method": {"name": "r²SCAN+rVV10 on a slab, with HSE06 for the band edges that are marked so", "program": "dft", "known_error": "In our tests on ten faces, ionisation energies were on average 0.4 eV off in HSE06 and 0.8 in r²SCAN, and up to 1.1 and 1.7 too low (MgO), and seven faces' affinities 0.3 and 0.4 eV off on average, and up to 0.9 and 1.2; the surface energy is untested."}, "notes": ["The band edges are the crystal's own, and leave out the face's states in the gap.", "The cut leaves half of one plane on each side, and a face that ends in a whole plane can have very different values.", "The cut breaks 5.1 Al–Sb (2.68 Å) and 5.1 In–Sb (2.79 Å) bonds per nm², for the two new faces together.", "The slab is bare and stoichiometric. A learned potential (PET-OMat) chose its cut and starting positions, from which r²SCAN+rVV10 relaxed it, with its middle held. A reconstruction may have been missed.", "The remaining notes are on the crystal's structure and ground state.", "Without spin–orbit coupling, a narrow gap in r²SCAN+rVV10 of a compound of Sb, Te, Hg or Tl can be too wide as well as too narrow.", "With spin–orbit coupling a gap in r²SCAN+rVV10 is usually too narrow, so it needn't be nearer the real one than the gap without."], "caution": "Some of these results are doubtful; see the notes after them.", "values": {"surface_energy_J_per_m2": 0.95, "ionisation_energy_eV": 5.0, "electron_affinity_eV": 3.82, "ionisation_energy_hse06_eV": 5.09, "electron_affinity_hse06_eV": 3.58, "gap_at_face_eV": 0.54, "filled_surface_states_above_valence_top_eV": 0.12, "empty_surface_states_below_conduction_bottom_eV": 0.52, "tensile_surface_stress_averaged_over_directions_N_per_m": 1.3, "outer_atoms_move_out_from_slab_middle_A": {"In": -0.22, "Al": -2.42}}, "structure": {"cell": {"a": 6.245}, "sites": [["In", "1a", 0, 0, 0], ["Al", "3c", 0, 0.5, 0.5], ["Sb", "4e", 0.2582, 0.2582, 0.2582]], "relaxed_in": "r²SCAN+rVV10", "starting_structure": "an ordered model of a disordered alloy, made by putting other elements into a structure from the Materials Project or the Crystallography Open Database and relaxing it with the learned potential PET-OMat", "slab": {"atoms": 48, "thickness_A": 18.7, "surface_cell": {"a": 6.24, "b": 12.49, "gamma": 90.0}}}, "ground_state": {"method": "r²SCAN+rVV10", "program": "dft", "energy_above_hull_meV_per_atom": 6, "magnetic_order": "none"}, "notes_on_the_results": {"notes": ["Relaxing forms new Al–Sb bonds of 2.90 Å in place of severed ones.", "It moves Al atoms by up to 2.4 Å, so the values are of a face that has rearranged, and may no longer end as it was cut.", "The values leave out spin–orbit coupling, which takes the crystal's gap from 1.18 to 0.97 eV, and can move both band edges.", "Another cut of this face gives 0.88 J/m², as the mean of its two sides."]}, "run_times": {"this_property": ["The learned potential PET-OMat, first guess at the structure, which DFT may not use (8 atoms): 9 s on 4 vCPUs (AMD EPYC).", "The learned potential PET-OMat, screening and relaxations of candidate slabs, 4 runs (at most 128 atoms): from 56 s (1 face) to 3.4 min (9 faces) on 16 vCPUs (Intel Xeon), summing to 6.6 min.", "r²SCAN+rVV10 single point, 24 runs: from 14 s (24 atoms, 25 k-points, cell with vacuum) to 4.1 min (80 atoms, 28 k-points, cell with vacuum) on 16 vCPUs (AMD EPYC), summing to 22 min.", "r²SCAN+rVV10 single point, 16 runs: from 6 s (8 atoms, 4×4×4 k-mesh) to 74 s (8 atoms, 882 k-points) on 4 vCPUs (AMD EPYC), summing to 5.9 min.", "r²SCAN+rVV10 relaxation in a fixed cell, 8 runs (cell with vacuum): from 16 s (16 atoms, 9 k-points, 8 steps) to 70 s (48 atoms, 8 k-points, 7 steps) on 16 vCPUs (AMD EPYC), summing to 5.4 min.", "r²SCAN+rVV10 single point with band energies, 4 runs (cell with vacuum): from 26 s (24 atoms, 25 k-points, bands at 13 k-points) to 2.0 min (48 atoms, 15 k-points, bands at 17 k-points) on 16 vCPUs (AMD EPYC), summing to 4.9 min.", "r²SCAN+rVV10 single point with band energies, 2 runs (8 atoms, bands at 1 k-point): 7 s (54 k-points) and 7 s (32 k-points) on 4 vCPUs (AMD EPYC).", "HSE06 single point (8 atoms, 54 k-points): 11 s on 16 vCPUs (AMD EPYC).", "HSE06 single point, 4 runs (cell with vacuum): from 2.5 min (16 atoms, 9 k-points) to 19 min (32 atoms, 6 k-points) on 16 vCPUs (AMD EPYC), summing to 39 min.", "Together these used 21 vCPU-hours.", "These runs were for 8 cuts of its faces together."]}}